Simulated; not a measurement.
{"material": "P6/mmm YSi₂(10-10) on Fm-3m TiC(100)", "family": "joints between two conductors", "design": {"substrate": "TiC", "film": "YSi2 P6/mmm", "fit": 1}, "method": "One abrupt interface between two stoichiometric slabs in vacuum, at 0 K, with the film strained to the substrate. Indices are on the axes of each space group's standard setting. Each crystal was relaxed beforehand in r²SCAN+rVV10 in VASP. The learned potential PET-MAD ranked its faces and endings, and with D3 chose the arrangement, and but for magnetic metals and some other magnets set the film's thinning and inner displacements and each slab's far face, which DFT holds as they are. r²SCAN+rVV10 in our DFT code (PAW, 480 eV, dipole correction) relaxed up to 6 Å on each side of the interface, and the same atoms of each slab alone, for up to three pairs of endings. The values are those of the pair with the highest work of separation less the cost of its two cuts, which is the potential's less what the bare slabs gain in DFT.", "check_against_measurements": {"summary": "The works were compared with published values for 30 pairs. The 6 pairs of solid elements, whose values rest on estimated surface energies, were 0.27 J/m² off (root mean square), but the 24 of a metal on a carbide, nitride or boride, mostly measured as liquid drops and then raised by 28% (the median by which the solid metals' calculated surface energies exceed their liquids' measured surface tensions), were 1.3 J/m² too high on average, and their differences hardly beat predicting none (1.15 against 1.26 J/m²). The work functions of 41 faces, nearly all of elements, were 0.31 eV off, and 0.11 eV too low on average. Works between other compounds, and the distance, are unchecked. About a fifth of the library was added after this comparison: most of its magnets, ordered alloys and semimetals, every crystal of over 24 atoms, and those with Pr, Nd or a noble gas.", "properties": {"work of separation": {"bar": "missed, with an error in a change of 1.18 J/m², against a bar of 0.45 and 1.44 for predicting no change", "least_change_taken_as_resolved": "1.45 J/m²"}, "contact potential": {"bar": "missed, with an error in a change of 0.41 eV, against a bar of 0.30 and 0.82 for predicting no change", "least_change_taken_as_resolved": "0.45 eV"}}}, "warnings": ["Nothing tests how far the two crystals would react in time, or whether this interface could be grown. Other faces, endings or oxygen contents can give very different values."], "caution": "Some of these results are doubtful; see the notes after them.", "substrate": {"formula": "TiC", "space_group": "Fm-3m", "lattice_lengths_A": [4.326, 4.326, 4.326], "face": "(100)", "cells_in_the_ending": 1, "outer_planes_before_relaxing": "TiC, TiC at 2.2 Å", "on_the_relaxed_bare_face": "each element's outermost atom lies at a depth of 0.0 Å for C and 0.1 Å for Ti", "bare_work_function_eV": 4.56}, "film": {"formula": "YSi2", "space_group": "P6/mmm", "lattice_lengths_A": [4.067, 4.067, 3.975], "face": "(10-10)", "cells_in_the_ending": 1, "outer_planes_before_relaxing": "Si, Y at 1.2 Å, Si at 2.3 Å", "on_the_relaxed_bare_face": "each element's outermost atom lies at a depth of 0.0 Å for Si and 1.1 Å for Y", "note": "The lattice lengths are the unstrained crystal's, and the bare levels the strained film's.", "bare_work_function_eV": 4.64}, "fit": "5 cells of YSi₂(10-10) on 9 of TiC(100), with [2-423] along [011], in 84.2 Å² and 168 atoms; the film is strained by +3.2% and +0.9% in the plane and −1.6% along its normal", "values": {"work_of_separation_J_per_m2": 2.05, "shortest_distance_across_A": 1.83, "contact_potential_eV": 0.08}, "standard_errors": {}, "definitions": {"work_of_separation_J_per_m2": "The energy to part the interface into two relaxed slabs, with the film still strained.", "shortest_distance_across_A": "The shortest distance between an atom of the substrate and one of the film.", "contact_potential_eV": "The film's work function less the substrate's, on the bare faces that join."}, "search": ["the learned potential PET-MAD, with D3's dispersion, relaxed 32 placings, and has a work of separation of 2.44 J/m² for this one", "TiC ends, before relaxing and in one cell of its face, in TiC, TiC at 2.2 Å", "YSi₂ ends, before relaxing and in one cell of its face, in Si, Y at 1.2 Å, Si at 2.3 Å"], "other_endings": [], "bonding": "shortest distance across 1.83 Å (Si–C, the film's atom first); contacts within 1.17 times their covalent radii and 0.7 Å of both atoms' shortest: Si–C 5.9 per nm² at 1.83–1.88 Å, Y–C 4.7 per nm² at 2.78–3.02 Å, Y–Ti 7.1 per nm² at 3.34–3.69 Å", "structure": {"cell_A": [[9.177, 0.0, 0.0], [0.0, 9.177, 0.0], [0.0, 0.0, 38.4]], "symbols": "Ti C Ti C Ti C Ti C Ti C Ti C Ti C Ti C Ti C Ti C Ti C Ti C Ti C Ti C Ti C Ti C Ti C Ti C Ti C Ti C Ti C Ti C Ti C Ti C Ti C Ti C Ti C Ti C Ti C Ti C Ti C Ti C Ti C Ti C Ti C Ti C Ti C Ti C Ti C Ti C Ti C Ti C Ti C Ti C Ti C Ti C Ti C Ti C Ti C Ti C Ti C Ti C Ti C Ti C Si Y Si Si Y Si Si Y Si Si Y Si Si Y Si Si Y Si Si Y Si Si Y Si Si Y Si Si Y Si Si Y Si Si Y Si Si Y Si Si Y Si Si Y Si Si Y Si Si Y Si Si Y Si Si Y Si Si Y Si", "substrate_atoms": 108, "positions_from_the_learned_potential_A": [[1.53, 1.53, 6.69], [9.18, 0.0, 6.59], [9.18, 0.0, 8.78], [1.53, 1.53, 8.76], [1.53, 1.53, 10.92], [9.18, 9.18, 10.92], [9.18, 0.0, 13.08], [1.53, 1.53, 13.08], [1.53, 1.54, 15.23], [0.0, 9.17, 15.25], [0.0, 9.18, 17.32], [1.5, 1.54, 17.36], [1.53, 4.59, 6.69], [9.18, 3.06, 6.59], [9.18, 3.06, 8.78], [1.53, 4.59, 8.76], [1.53, 4.59, 10.92], [9.18, 3.06, 10.92], [0.0, 3.06, 13.08], [1.53, 4.59, 13.1], [1.53, 4.6, 15.23], [9.17, 3.07, 15.29], [9.16, 3.09, 17.34], [1.53, 4.61, 17.56], [1.53, 7.65, 6.69], [9.18, 6.12, 6.59], [9.18, 6.12, 8.78], [1.53, 7.65, 8.76], [1.53, 7.65, 10.92], [9.18, 6.12, 10.92], [0.0, 6.12, 13.08], [1.53, 7.65, 13.08], [1.54, 7.65, 15.23], [0.0, 6.1, 15.29], [0.02, 6.09, 17.34], [1.53, 7.67, 17.34], [4.59, 1.53, 6.69], [3.06, 0.0, 6.59], [3.06, 0.0, 8.78], [4.59, 1.53, 8.76], [4.59, 1.53, 10.92], [3.06, 9.18, 10.92], [3.06, 0.0, 13.07], [4.59, 1.53, 13.08], [4.58, 1.54, 15.22], [3.06, 0.0, 15.23], [3.13, 0.01, 17.28], [4.57, 1.54, 17.46], [4.59, 4.59, 6.69], [3.06, 3.06, 6.59], [3.06, 3.06, 8.78], [4.59, 4.59, 8.76], [4.59, 4.59, 10.92], [3.06, 3.06, 10.92], [3.06, 3.06, 13.08], [4.59, 4.59, 13.07], [4.59, 4.59, 15.21], [3.05, 3.07, 15.26], [3.05, 3.09, 17.34], [4.59, 4.59, 17.26], [4.59, 7.65, 6.69], [3.06, 6.12, 6.59], [3.06, 6.12, 8.78], [4.59, 7.65, 8.76], [4.59, 7.65, 10.92], [3.06, 6.12, 10.92], [3.06, 6.12, 13.08], [4.59, 7.64, 13.09], [4.6, 7.64, 15.22], [3.06, 6.12, 15.25], [3.08, 6.14, 17.33], [4.61, 7.63, 17.46], [7.65, 1.53, 6.69], [6.12, 0.0, 6.59], [6.12, 0.0, 8.78], [7.65, 1.53, 8.76], [7.65, 1.53, 10.92], [6.12, 9.18, 10.92], [6.12, 0.0, 13.07], [7.65, 1.53, 13.08], [7.64, 1.52, 15.23], [6.12, 9.17, 15.23], [6.04, 9.17, 17.28], [7.64, 1.51, 17.34], [7.65, 4.59, 6.69], [6.12, 3.06, 6.59], [6.12, 3.06, 8.78], [7.65, 4.59, 8.76], [7.65, 4.59, 10.92], [6.12, 3.06, 10.92], [6.12, 3.06, 13.08], [7.65, 4.59, 13.1], [7.64, 4.58, 15.23], [6.12, 3.05, 15.25], [6.1, 3.04, 17.32], [7.65, 4.56, 17.56], [7.65, 7.65, 6.69], [6.12, 6.12, 6.59], [6.12, 6.12, 8.78], [7.65, 7.65, 8.76], [7.65, 7.65, 10.92], [6.12, 6.12, 10.92], [6.12, 6.12, 13.08], [7.65, 7.64, 13.08], [7.65, 7.64, 15.23], [6.13, 6.11, 15.26], [6.13, 6.09, 17.34], [7.68, 7.63, 17.34], [6.38, 5.47, 31.81], [9.13, 4.56, 30.73], [0.87, 7.32, 29.54], [8.21, 6.39, 28.37], [1.79, 5.47, 27.18], [8.21, 6.39, 26.07], [6.38, 5.48, 24.93], [9.13, 4.56, 23.87], [0.87, 7.04, 22.64], [8.2, 6.47, 21.19], [1.82, 5.2, 20.25], [7.49, 7.84, 19.15], [2.71, 3.63, 31.81], [5.46, 2.72, 30.73], [6.38, 5.48, 29.54], [4.54, 4.55, 28.37], [7.29, 3.64, 27.18], [4.54, 4.56, 26.07], [2.71, 3.64, 24.93], [5.46, 2.73, 23.79], [6.39, 5.66, 22.55], [4.57, 4.56, 21.51], [7.35, 3.92, 20.26], [4.59, 4.58, 19.11], [8.21, 1.8, 31.81], [1.79, 0.88, 30.73], [2.71, 3.65, 29.54], [0.87, 2.72, 28.37], [3.62, 1.8, 27.18], [0.87, 2.72, 26.07], [8.21, 1.81, 24.93], [1.78, 0.88, 23.83], [2.74, 3.47, 22.55], [0.97, 2.65, 21.16], [4.37, 1.83, 20.03], [1.68, 1.29, 19.16], [4.54, 9.14, 31.81], [7.3, 8.23, 30.73], [8.21, 1.81, 29.54], [6.38, 0.88, 28.37], [9.13, 9.14, 27.18], [6.38, 0.89, 26.07], [4.54, 9.15, 24.93], [7.3, 8.24, 23.82], [8.29, 2.08, 22.63], [6.51, 0.88, 21.59], [9.16, 9.15, 20.94], [7.34, 1.25, 19.16], [0.87, 7.3, 31.81], [3.63, 6.39, 30.73], [4.54, 9.15, 29.54], [2.71, 8.22, 28.37], [5.46, 7.31, 27.18], [2.71, 8.23, 26.07], [0.87, 7.31, 24.93], [3.65, 6.38, 23.79], [4.56, 9.17, 22.59], [2.64, 8.26, 21.6], [4.83, 7.31, 20.08], [1.84, 7.89, 19.17]], "relaxed_positions_A": [[1.53, 1.53, 6.69], [9.18, 0.0, 6.59], [9.18, 0.0, 8.78], [1.53, 1.53, 8.76], [1.53, 1.53, 10.92], [9.18, 9.18, 10.92], [9.18, -0.0, 13.08], [1.52, 1.53, 13.08], [1.53, 1.54, 15.22], [-0.0, 9.18, 15.25], [-0.0, 9.18, 17.3], [1.51, 1.55, 17.37], [1.53, 4.59, 6.69], [9.18, 3.06, 6.59], [9.18, 3.06, 8.78], [1.53, 4.59, 8.76], [1.53, 4.59, 10.92], [9.18, 3.06, 10.92], [-0.0, 3.06, 13.07], [1.53, 4.59, 13.1], [1.53, 4.59, 15.21], [9.17, 3.07, 15.29], [9.16, 3.09, 17.35], [1.52, 4.61, 17.56], [1.53, 7.65, 6.69], [9.18, 6.12, 6.59], [9.18, 6.12, 8.78], [1.53, 7.65, 8.76], [1.53, 7.65, 10.92], [9.18, 6.12, 10.92], [-0.0, 6.12, 13.07], [1.52, 7.65, 13.08], [1.54, 7.64, 15.22], [0.0, 6.1, 15.29], [0.01, 6.09, 17.35], [1.53, 7.66, 17.37], [4.59, 1.53, 6.69], [3.06, 0.0, 6.59], [3.06, 0.0, 8.78], [4.59, 1.53, 8.76], [4.59, 1.53, 10.92], [3.06, 9.18, 10.92], [3.05, 0.0, 13.07], [4.59, 1.53, 13.09], [4.58, 1.54, 15.2], [3.07, 0.0, 15.23], [3.13, 0.01, 17.29], [4.57, 1.53, 17.49], [4.59, 4.59, 6.69], [3.06, 3.06, 6.59], [3.06, 3.06, 8.78], [4.59, 4.59, 8.76], [4.59, 4.59, 10.92], [3.06, 3.06, 10.92], [3.06, 3.06, 13.07], [4.59, 4.59, 13.07], [4.59, 4.59, 15.23], [3.05, 3.06, 15.27], [3.05, 3.08, 17.36], [4.59, 4.59, 17.3], [4.59, 7.65, 6.69], [3.06, 6.12, 6.59], [3.06, 6.12, 8.78], [4.59, 7.65, 8.76], [4.59, 7.65, 10.92], [3.06, 6.12, 10.92], [3.06, 6.12, 13.07], [4.59, 7.64, 13.09], [4.59, 7.64, 15.2], [3.06, 6.12, 15.26], [3.07, 6.13, 17.36], [4.6, 7.64, 17.49], [7.65, 1.53, 6.69], [6.12, 0.0, 6.59], [6.12, 0.0, 8.78], [7.65, 1.53, 8.76], [7.65, 1.53, 10.92], [6.12, 9.18, 10.92], [6.12, -0.0, 13.07], [7.65, 1.53, 13.08], [7.63, 1.53, 15.22], [6.11, 9.17, 15.23], [6.05, 9.16, 17.29], [7.65, 1.51, 17.38], [7.65, 4.59, 6.69], [6.12, 3.06, 6.59], [6.12, 3.06, 8.78], [7.65, 4.59, 8.76], [7.65, 4.59, 10.92], [6.12, 3.06, 10.92], [6.11, 3.06, 13.07], [7.65, 4.59, 13.1], [7.64, 4.58, 15.21], [6.12, 3.05, 15.26], [6.1, 3.04, 17.36], [7.65, 4.56, 17.56], [7.65, 7.65, 6.69], [6.12, 6.12, 6.59], [6.12, 6.12, 8.78], [7.65, 7.65, 8.76], [7.65, 7.65, 10.92], [6.12, 6.12, 10.92], [6.12, 6.11, 13.07], [7.65, 7.65, 13.08], [7.64, 7.64, 15.22], [6.12, 6.11, 15.27], [6.12, 6.09, 17.36], [7.67, 7.62, 17.37], [6.41, 5.48, 31.9], [9.17, 4.57, 30.83], [0.9, 7.33, 29.63], [8.25, 6.4, 28.46], [1.82, 5.49, 27.27], [8.25, 6.41, 26.16], [6.41, 5.49, 25.02], [9.16, 4.58, 24.0], [0.71, 7.07, 22.71], [8.09, 6.5, 21.03], [1.82, 5.33, 20.46], [7.46, 7.94, 19.16], [2.74, 3.65, 31.9], [5.49, 2.74, 30.83], [6.41, 5.5, 29.63], [4.58, 4.57, 28.46], [7.32, 3.65, 27.27], [4.57, 4.57, 26.16], [2.74, 3.66, 25.02], [5.5, 2.76, 23.92], [6.44, 5.64, 22.63], [4.58, 4.58, 21.62], [7.34, 3.83, 20.47], [4.59, 4.58, 19.16], [8.25, 1.81, 31.9], [1.82, 0.9, 30.83], [2.74, 3.66, 29.63], [0.9, 2.73, 28.46], [3.65, 1.82, 27.27], [0.9, 2.74, 26.16], [8.24, 1.82, 25.02], [1.85, 0.9, 23.92], [2.71, 3.51, 22.63], [1.07, 2.65, 21.03], [4.29, 1.9, 20.23], [1.71, 1.22, 19.16], [4.58, 9.15, 31.9], [7.33, 8.24, 30.83], [8.24, 1.83, 29.63], [6.41, 0.9, 28.46], [9.16, 9.16, 27.27], [6.41, 0.9, 26.16], [4.57, 9.16, 25.02], [7.3, 8.25, 23.91], [8.45, 2.08, 22.71], [6.54, 0.95, 21.72], [9.17, 9.17, 21.0], [7.29, 1.25, 19.21], [0.9, 7.32, 31.9], [3.66, 6.41, 30.83], [4.57, 9.17, 29.63], [2.74, 8.24, 28.46], [5.49, 7.32, 27.27], [2.74, 8.24, 26.16], [0.9, 7.33, 25.02], [3.65, 6.39, 23.91], [4.58, 9.17, 22.66], [2.61, 8.2, 21.72], [4.88, 7.27, 20.23], [1.88, 7.91, 19.21]], "largest_force_eV_per_A": 0.035}, "notes_on_the_results": {"warnings": ["The joined cell has rearranged, moving an atom of Si in YSi₂ by 1.7 Å, and another search could end elsewhere."]}, "run_times": ["structure search with the learned potential PET-MAD and D3 (168 atoms): 162 s on 16 vCPUs (Intel Xeon).", "r²SCAN+rVV10 relaxation of a slab in our DFT code, 3 runs (60 to 168 atoms): 36 to 188 s each on 16 vCPUs (AMD EPYC).", "r²SCAN+rVV10 single point of a slab in our DFT code, 3 runs (60 to 168 atoms): 64 to 241 s each on 16 vCPUs (AMD EPYC, Intel Xeon)."]}